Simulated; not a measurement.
{"formula": "MnFe2NiN", "space_group": "P4/mmm", "property": "plasma frequency and Fermi velocity", "method": {"name": "r²SCAN", "program": "The DFT code and BoltzTraP2 26.3.1", "known_error": "In our tests on 28 metals, its plasma frequencies missed the measured ones by 13% in the median and were mostly too high, most of all in the magnets Fe and FeSn, at 1.7 and 2.6 times the measured."}, "notes": ["BoltzTraP2 interpolated the bands from 810 irreducible k-points. The sums over the Fermi surface are at 300 K, without spin–orbit coupling. The plasma frequency is Drude's, unscreened. All electrons are taken to have one mean free path λ, which isn't calculated. Correlations that make electrons heavier are left out.", "These are the figures of the magnetic order that is given, and can change much with that order.", "The remaining notes are on the crystal's structure and ground state.", "r²SCAN can give a metal moments that are too large, or that the real one lacks, and can choose the wrong order."], "structure": {"cell": {"a": 3.764, "c": 3.919}, "sites": [["Mn", "1a", 0, 0, 0], ["Fe", "2e", 0, 0.5, 0.5], ["Ni", "1c", 0.5, 0.5, 0], ["N", "1b", 0, 0, 0.5]], "relaxed_in": "r²SCAN", "starting_structure": "a calculated one from the Alexandria database"}, "values": {"plasma_frequency_eV": 3.26, "rms_fermi_velocity_1e5_m_per_s": 2.81, "resistivity_times_mean_free_path_1e-16_ohm_m2": 15.6, "lowest_plasma_frequency_eV": 3.08, "highest_plasma_frequency_eV": 3.6, "resistivity_times_mean_free_path_along_best_axis_1e-16_ohm_m2": 13.9, "resistivity_times_mean_free_path_along_worst_axis_1e-16_ohm_m2": 16.6, "spin_polarisation_of_current_percent": 31}, "ground_state": {"method": "r²SCAN", "program": "dft", "energy_above_hull_meV_per_atom": 134, "magnetic_order": "ferromagnetic"}, "notes_on_the_results": {"notes": ["The plasma frequency is 3.08 eV in the ab plane and 3.60 along c, with a root mean square of 3.26.", "The resistivity times λ is 16.6 × 10⁻¹⁶ Ω m² in the ab plane and 13.9 along c, with a harmonic mean of 15.6.", "The mean plasma frequency is 2.64 eV for the majority spin and 1.92 eV for the minority spin, which add in squares. In these sums the two spins have 0.11 and 0.46 states per eV and atom, with root-mean-square velocities of 5.21 and 1.84 × 10⁵ m/s. With one relaxation time, the current's spin polarisation is 31%, in favour of the majority spin."]}, "run_times": {"this_property": ["r²SCAN single point with band energies (5 atoms, 1,568 k-points, bands at 135 k-points, spin-polarised): 24 s on 4 vCPUs (AMD EPYC).", "r²SCAN single point with band energies, 4 runs (5 atoms, 1,568 k-points, spin-polarised): from 8 s (bands at 330 k-points) to 12 s (bands at 320 k-points) on 16 vCPUs (AMD EPYC), summing to 37 s.", "BoltzTraP2, band interpolation and Boltzmann transport, 3 runs (5 atoms, 9 bands): from 9 s (135 irreducible k-points) to 13 s (810 irreducible k-points) on 4 vCPUs (AMD EPYC), summing to 32 s.", "Together these used 14 vCPU-minutes."]}}